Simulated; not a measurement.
{"molecule": "CoCp(N2)", "what": "The cross section and rate for the ionisation of (cyclopentadienyl)(dinitrogen)cobalt by electrons, with its polarisability, in the gas", "formula": "C5H5CoN2", "ligands": {"Cp": "cyclopentadienyl", "N2": "dinitrogen"}, "about": "Each species is calculated as one molecule in vacuum, in its lowest form found. Molecules are chosen to fill series, and some have never been made.", "series": ["The ions of MCp(N2), in the gas", "The ions of CoCpL (L neutral), in the gas"], "method": {"structure": "The lowest form found of the neutral, a triplet, from starts that the learned potential OrbMol-v2 proposed. It was relaxed in ωB97X-D3(BJ), in PySCF.", "cross_section": "The binary-encounter-Bethe (BEB) model of Kim and Rudd (Phys. Rev. A 50, 3954), a formula with no fitted constant, on the binding and kinetic energies of Hartree–Fock orbitals from PySCF 2.15.1. Those are in def2-TZVP. The level with the largest share (48%) of the orbital that ωB97X-D3(BJ)'s ion lacks is moved to ωB97M-V's vertical ionisation energy, as is any that lies above that, and the others keep Hartree–Fock's energies, which are often too deep. The rates depend strongly on those levels, so they're rougher than the peak. It's the total over all the ions that a collision gives, but leaves out excitation followed by autoionisation. Orbitals of like energies are listed together. Atoms beyond Ne have that basis uncontracted, and SBKJC core potentials, after Huo and Kim (Chem. Phys. Lett. 319, 576). Ionisation from those cores is left out.", "on_G₀W₀'s_levels": "The same sum, on ωB97X-D3(BJ)'s orbitals in that basis, with their binding energies from PySCF's G₀W₀ (density-fitted, by analytic continuation), and with no level moved. Each estimates a band of the photoelectron spectrum, without spin–orbit coupling, though beyond about 20 eV a real band often breaks up into satellites. Levels that DFT puts deeper than 40 eV only keep DFT's energies, and are marked so. A level's make-up is Löwdin's, in the free atoms' orbitals. Each spin has levels of its own, which only roughly stand for the ion's multiplets.", "dipole_and_polarisability": "ωB97M-V without its VV10 term, in PySCF, with all electrons in x2c-TZVPPall and diffuse functions. The polarisability is the electronic part alone, from the dipole in small static fields."}, "checks_against_measurements": ["On 1 measured peak cross section of a transition metal's compound, BEB on Hartree–Fock's levels is off by 0.30 Å² (2.0%), but that is too few to judge. BEB on G₀W₀'s levels is off by 9.7%.", "The rates, and the cross sections away from the peak, aren't checked.", "On 23 measured first photoelectron bands of transition metals' compounds (mostly closed shells), G₀W₀ is off by a mean of 0.25 eV (2.6%) and at most 0.7 eV, which passes the limit of 5% that was set beforehand. Their deeper levels aren't checked.", "On 16 measured polarisabilities (of hydrides, halides, three metallocenes and OsO4), ωB97M-V is off by a mean of 0.31 Å³ (3.6%), which passes the limit of 6% that was set beforehand, as do its trends. It had no case like this one, so this counts as unchecked."], "vertical_ionisation_energy_eV": {"ωB97M-V": 6.95, "PBE0-D3(BJ)": 6.97, "r²SCAN-D4": 7.21, "B2GP-PLYP-D3(BJ)": 7.49, "CCSD(T)": 7.07}, "Hartree–Fock_orbitals_[binding_eV,kinetic_eV,electrons]": [[7.5, 42.6, 1], [7.6, 76.8, 1], [7.8, 44.5, 1], [8.4, 38.9, 1], [9.6, 115.5, 1], [10.4, 181.9, 1], [10.9, 181.9, 1, "moved to the ionisation energy"], [12.9, 163.8, 1], [12.9, 185.8, 2], [13.3, 127.6, 1], [13.8, 37.0, 2], [13.8, 70.8, 1], [13.9, 45.7, 1], [14.1, 28.2, 1], [14.2, 113.5, 1], [14.3, 47.2, 1], [14.6, 34.8, 2], [15.1, 85.4, 1], [15.4, 117.8, 1], [17.7, 50.0, 1], [17.8, 46.2, 3], [18.6, 59.9, 1], [18.7, 52.3, 1], [18.8, 32.5, 2], [19.6, 36.2, 4], [23.1, 63.9, 2], [25.6, 41.6, 4], [31.4, 38.2, 2], [40.8, 69.4, 2], [74.7, 113.1, 3], [81.7, 114.9, 3], [118.2, 59.7, 1], [124.1, 60.3, 1], [305.2, 435.9, 10], [427.5, 602.1, 4]], "BEB_cross_section_Å²": {"8 eV": 0.129, "10 eV": 0.906, "12 eV": 1.74, "15 eV": 3.06, "20 eV": 5.88, "30 eV": 10.7, "50 eV": 15.2, "70 eV": 16.6, "100 eV": 16.6, "200 eV": 14.0, "500 eV": 8.78, "1000 eV": 5.48}, "its_peak": {"eV": 86, "Å²": 16.7}, "BEB_rate_coefficient_for_Maxwellian_electrons_m³_per_s": {"kT = 2 eV": {"value": 9.6e-16, "with_the_methods'_highest_and_lowest_ionisation_energies": [9.3e-16, 9.6e-16]}, "kT = 3 eV": {"value": 5.2e-15, "with_the_methods'_highest_and_lowest_ionisation_energies": [5.1e-15, 5.2e-15]}, "kT = 5 eV": {"value": 2.5e-14, "with_the_methods'_highest_and_lowest_ionisation_energies": [2.5e-14, 2.5e-14]}, "kT = 10 eV": {"value": 1.2e-13, "with_the_methods'_highest_and_lowest_ionisation_energies": [1.1e-13, 1.2e-13]}}, "on_G₀W₀'s_levels": {"G₀W₀_levels_[binding_eV,kinetic_eV,electrons,make-up]": [[7.0, 130.2, 1, "58% Co 3d, 32% C 2p"], [7.4, 73.6, 2, "73% C 2p"], [7.4, 143.5, 1, "66% Co 3d, 32% C 2p"], [7.8, 156.6, 1, "74% Co 3d"], [8.5, 116.2, 1, "52% Co 3d, 45% C 2p"], [8.7, 197.2, 1, "93% Co 3d"], [8.8, 82.1, 1, "63% C 2p, 34% Co 3d"], [8.9, 189.6, 2, "88% Co 3d"], [10.0, 143.5, 1, "61% Co 3d, 31% C 2p"], [10.3, 161.8, 1, "72% Co 3d, 24% C 2p"], [12.8, 37.8, 4, "78% C 2p"], [13.0, 30.3, 2, "86% C 2p"], [13.4, 35.3, 2, "71% C 2p, 24% H 1s"], [13.6, 45.5, 2, "64% C 2p, 25% H 1s"], [16.0, 58.1, 2, "58% N 2p, 32% N 2s"], [16.6, 47.6, 4, "94% N 2p"], [17.2, 28.3, 2, "55% C 2p, 29% H 1s"], [17.7, 36.8, 4, "48% C 2p, 25% C 2s"], [20.0, 64.0, 2, "47% N 2s, 44% N 2p"], [22.1, 42.4, 4, "55% C 2s, 30% C 2p"], [26.6, 38.8, 2, "63% C 2s, 25% C 2p"], [34.7, 70.6, 2, "68% N 2s, 28% N 2p"], [66.2, 113.4, 3, "100% Co 3p", "DFT's"], [69.0, 114.5, 3, "99% Co 3p", "DFT's"], [104.3, 59.8, 1, "98% Co 3s", "DFT's"], [106.9, 60.1, 1, "98% Co 3s", "DFT's"], [279.4, 435.5, 10, "99% C 1s", "DFT's"], [395.4, 601.3, 4, "100% N 1s", "DFT's"]], "BEB_cross_section_Å²": {"8 eV": 0.157, "10 eV": 0.901, "12 eV": 1.79, "15 eV": 3.56, "20 eV": 7.08, "30 eV": 12.7, "50 eV": 17.8, "70 eV": 19.2, "100 eV": 19.3, "200 eV": 16.2, "500 eV": 10.2, "1000 eV": 6.34}, "its_peak": {"eV": 84, "Å²": 19.4}, "BEB_rate_coefficient_for_Maxwellian_electrons_m³_per_s": {"kT = 2 eV": 1e-15, "kT = 3 eV": 5.8e-15, "kT = 5 eV": 2.9e-14, "kT = 10 eV": 1.4e-13}, "agreement": "Its first level, at 6.98 eV, is within 1% of ωB97M-V's vertical ionisation energy. Its peak is 16% above that on Hartree–Fock's levels, and its rate at kT = 3 eV is 11% above theirs."}, "in_ωB97M-V": {"dipole_moment_D": 1.51, "mean_polarisability_Å³": 14.7}, "atoms_in_ωB97X-D3(BJ)_Å": "Co 0.000 0.000 0.000; C -0.562 2.071 0.197; C 0.849 2.050 0.035; C 1.140 1.453 -1.229; C -0.091 1.106 -1.847; C -1.156 1.482 -0.966; H -1.102 2.480 1.053; H 1.580 2.428 0.750; H 2.134 1.294 -1.649; H -0.206 0.648 -2.830; H -2.223 1.404 -1.175; N 1.135 -1.211 0.829; N 1.852 -1.890 1.311", "run_times": ["ωB97X-D3(BJ) relaxations of a neutral species, with its vibrations, and its single points in four functionals and with spin–orbit coupling, and its ions at that structure, its Hartree–Fock orbitals and its dipole in small fields, in PySCF (13 atoms): 1,262 s on 8 vCPUs (AMD EPYC).", "ωB97X-D3(BJ) single points of a neutral and its cation, with the neutral's Hartree–Fock orbitals and G0W0 levels, in PySCF (13 atoms): 335 s on 8 vCPUs (AMD EPYC)."]}